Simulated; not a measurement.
{"formula": "BiAuO3", "space_group": "Pbcm", "property": "barrier to an ion's migration", "of": {"ion": "O", "charge": -2, "mechanism": "vacancy", "path": "the easiest"}, "method": {"name": "r²SCAN in a supercell, on paths from nudged elastic bands in the learned potential PET-MAD", "program": "The DFT code, with UPET 0.3.1 and ASE 3.30 for the paths", "known_error": "For doubly charged ions in crystals without moments we have compared only four barriers with measurements, which plain r²SCAN missed by 0.1 to 0.3 eV, three of them too low."}, "notes": ["DFT starts each form from the potential's structure, and can relax it into another, so two forms with one energy in DFT may have become the same.", "The values leave out spin–orbit coupling."], "caution": "The crystal's structure or ground state is in some doubt; see the notes after the results.", "values": {"barrier_eV": null}, "structure": {"cell": {"a": 4.057, "b": 13.06, "c": 5.599}, "sites": [["Bi", "4d", 0.2044, 0.0765, 0.25], ["Au", "4d", 0.4119, 0.8293, 0.25], ["O", "4c", 0.3461, 0.25, 0], ["O", "8e", 0.2299, 0.5732, 0.5109]], "relaxed_in": "r²SCAN", "starting_structure": "a guess, made by putting other elements into another crystal's structure, and relaxing or resizing it with learned potentials"}, "ground_state": {"method": "r²SCAN", "program": "dft", "energy_above_hull_meV_per_atom": 5, "magnetic_order": "none"}, "notes_on_the_results": {"notes": ["No barrier is given, since with the charge of O as a simple ion, the vacancy's supercell has an empty level that is no higher than the top of the crystal's valence band, so the vacancy wouldn't keep that charge in r²SCAN.", "The search ran in the learned potential PET-MAD, in a supercell of 80 atoms that repeats every 9.9 Å, with the crystal's lattice held. The vacancy is made by removing O²⁻, against a uniform background charge.", "As the potential relaxes it, without DFT, the vacancy is lowest at O2. It is 0.16 eV higher at O1; and 0.17 eV higher when split, with one O between two empty sites, O1 and O2, that lie 2.88 Å apart (that O has 2 Au at 1.98 to 2.03 Å and 2 Bi at 2.57 to 2.64 Å). In r²SCAN, with the potential's correction for the cell's size, O2 is the lowest, and the split form on O1/O2 is 0.18 eV higher and O1 is 0.20 eV higher.", "Energies are counted from the vacancy's lowest form, and the potential's values, with the same correction for the cell's size, are in brackets. Those values, all of the potential's other figures below and the lengths of the hops come from structures that the potential relaxed and DFT didn't. The vacancy's hops calculated in r²SCAN are one from O2 to O2, of 2.68 Å along c, with its saddle at 0.64 eV (0.78); one from the split form on O1/O2 to O1, of 1.63 Å along ⟨122⟩, at 0.69 eV (0.77); one from O2 to the split form on O1/O2, of 1.84 Å, at 0.72 eV (0.75).", "The potential's own energies, on structures that it relaxed and DFT didn't, give 0.78 eV. DFT has no energy for the saddle that limits the path, so none of its figures counts as a value.", "In the supercell the potential has 0.82 eV for the saddle that limits its own easiest path, and on the same structures, with no atom moved, a second potential, PET-OMat, has 0.85 eV.", "The remaining notes are on the crystal's structure and ground state.", "In our tests on compounds of Rh, Ir, Pd, Pt or Au with oxygen or a halogen, so narrow a gap in r²SCAN was typically 45 to 65% narrower than HSE06's, which may itself be too wide."]}, "run_times": {"this_property": ["The learned potential PET-MAD, relaxations and nudged elastic bands for a vacancy's hops, then single points of the smaller cell in PET-OMat (79 atoms, at least 18 paths, minima and saddles relaxed again with 319 atoms): 3.6 h on 16 vCPUs (AMD EPYC).", "The learned potential PET-MAD, finite-difference Hessian to precondition DFT's steps, 6 runs (79 atoms): 59 to 71 s each on 4 vCPUs, summing to 6.6 min.", "r²SCAN single point, 19 runs (79 atoms, 1 k-point, charged cell): 28 to 41 s each on 4 vCPUs (AMD EPYC), summing to 11 min.", "Together these used 59 vCPU-hours."]}}